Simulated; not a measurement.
{"formula": "CrO(PO4)", "space_group": "Cc", "property": "electric field gradients and quadrupole couplings", "method": {"name": "r²SCAN+U (U = 1 eV on Cr)", "program": "dft", "known_error": "In our tests on 74 crystals, none a known magnet or with a U, 83 quadrupole couplings lay typically 10% from the measured ones, but small ones can be far off, and in four salts with nearly degenerate d orbitals Fe's Mössbauer splittings were mostly 1.6 to 3 times too large."}, "notes": ["The gradients are for atoms at rest. Vzz is the tensor's principal value of largest size. A coupling is the size of eQVzz/h, for the isotope's tabulated quadrupole moment Q (Stone, IAEA, INDC(NDS)-0833, 2021). A site's number counts its element's sites in the structure's order.", "The gradients are those of the magnetic state, whose order, uneven filling of the orbitals or slight distortion can give a site a gradient or an asymmetry that the structure's symmetry forbids. Where it makes a site's atoms differ, the largest is given. An NQR line leaves out the hyperfine field of that order, which would split it.", "The remaining notes are on the crystal's structure and ground state.", "In our tests on oxides, the gap in r²SCAN with a U missed measured ones by 0.5 eV on average, and was about as often too wide as too narrow.", "r²SCAN+U can choose the wrong magnetic order, or give one to a crystal that really has none."], "caution": "The crystal's structure or ground state is in some doubt; see the notes after the results.", "structure": {"cell": {"a": 7.088, "b": 6.885, "c": 7.765, "beta": 100.59}, "sites": [["Cr", "4a", 0, 0.2072, 0], ["P", "4a", 0.2094, 0.4602, 0.7235], ["O", "4a", 0.0266, 0.424, 0.1466], ["O", "4a", 0.1308, 0.0506, 0.097], ["O", "4a", 0.1658, 0.3313, 0.8702], ["O", "4a", 0.2708, 0.335, 0.5798], ["O", "4a", 0.3748, 0.3958, 0.2876]], "relaxed_in": "r²SCAN+U (U = 1 eV on Cr)", "starting_structure": "a calculated one from the Alexandria database"}, "values": {"sites": {"Cr": {"Vzz_1e21_V_per_m2": 11.3, "asymmetry": 0.13, "isotope": "53Cr", "quadrupole_coupling_size_MHz": 40.9, "highest_NQR_line_MHz": 20.5}, "P": {"Vzz_1e21_V_per_m2": 0.74, "asymmetry": 0.19}, "O1": {"Vzz_1e21_V_per_m2": 10.2, "asymmetry": 0.39, "Vzz_axis": "at 20° to its shortest bond (to P)", "isotope": "17O", "quadrupole_coupling_size_MHz": 6.33, "highest_NQR_line_MHz": 1.85}, "O2": {"Vzz_1e21_V_per_m2": 1.42, "asymmetry": 0.43, "Vzz_axis": "at 88° to its shortest bond (to Cr)", "isotope": "17O", "quadrupole_coupling_size_MHz": 0.878, "highest_NQR_line_MHz": 0.255}, "O3": {"Vzz_1e21_V_per_m2": 11.6, "asymmetry": 0.37, "Vzz_axis": "towards a neighbouring P", "isotope": "17O", "quadrupole_coupling_size_MHz": 7.18, "highest_NQR_line_MHz": 2.1}, "O4": {"Vzz_1e21_V_per_m2": 11.1, "asymmetry": 0.56, "Vzz_axis": "at 16° to its shortest bond (to P)", "isotope": "17O", "quadrupole_coupling_size_MHz": 6.87, "highest_NQR_line_MHz": 1.95}, "O5": {"Vzz_1e21_V_per_m2": 10.6, "asymmetry": 0.18, "Vzz_axis": "at 16° to its shortest bond (to P)", "isotope": "17O", "quadrupole_coupling_size_MHz": 6.58, "highest_NQR_line_MHz": 1.96}}}, "ground_state": {"method": "r²SCAN+U", "program": "dft", "energy_above_hull_meV_per_atom": 42, "magnetic_order": "antiferromagnetic"}, "notes_on_the_results": {"notes": ["By Löwdin's projections, O3's p orbital along the axis of Vzz holds 1.52 electrons, and the two across it 1.78 each on average; O4's p orbital along the axis of Vzz holds 1.51 electrons, and the two across it 1.76 each on average; O5's p orbital along the axis of Vzz holds 1.51 electrons, and the two across it 1.76 each on average. These counts move charge from anions to cations, so they compare only between sites with like neighbours, and to about 0.03 electron. In our tests such counts followed large changes of a gradient, but not always those of about 10%.", "The remaining notes are on the crystal's structure and ground state.", "Another structure of this formula, one from the Materials Project in space group P4/n, lies 15 meV per atom below the crystal.", "The electrons with a U may settle in several states, and this is the lowest that a search found in this cell."]}, "run_times": {"this_property": ["r²SCAN+U single point with electric field gradients (28 atoms, 120 k-points, spin-polarised): 77 s on 16 vCPUs (Intel Xeon).", "r²SCAN+U single point (28 atoms, 120 k-points, spin-polarised): 64 s on 16 vCPUs (AMD EPYC).", "Together these used 38 vCPU-minutes."]}}